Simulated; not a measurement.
{"formula": "Ca3PdP2", "space_group": "Pnma", "property": "refractive index and optical absorption", "method": {"name": "r²SCAN by independent particles, moved to HSE06's gap, without excitons, local fields, phonons or spin–orbit coupling", "program": "dft", "known_error": "In our tests on 54 crystals with direct gaps over 1.2 eV, it missed the refractive index measured below the gap by 3% on average, while Abbe numbers were about a quarter too high, and absorption near the edge was often only half the measured."}, "notes": ["The onsets share the error of HSE06's gap. In our tests on nine compounds of Pd, Pt or Ir without moments, none an oxide, fluoride or chloride, HSE06 missed the measured gap by 0.3 eV on average, either way.", "Coordinates of k are in the reciprocal axes of the conventional cell."], "caution": "Some of these results are doubtful; see the notes after them.", "structure": {"cell": {"a": 11.334, "b": 4.234, "c": 11.33}, "sites": [["Ca", "4c", 0.0546, 0.25, 0.1228], ["Ca", "4c", 0.2107, 0.25, 0.8093], ["Ca", "4c", 0.3787, 0.25, 0.0542], ["Pd", "4c", 0.1285, 0.25, 0.3667], ["P", "4c", 0.3106, 0.25, 0.4918], ["P", "4c", 0.4836, 0.25, 0.8121]], "relaxed_in": "r²SCAN", "starting_structure": "a calculated one from the Alexandria database"}, "values": {"refractive_index_at_long_wavelengths": 3.27, "electronic_permittivity": 10.7, "refractive_index_at_589_nm": 3.64, "refractive_index_at_589_nm_by_polarisation": {"along a": 3.52, "along b": 3.67, "along c": 3.73}, "birefringence_at_long_wavelengths": 0.196, "birefringence_at_589_nm": 0.211, "abbe_number": null, "onset_of_direct_absorption_at_1_per_μm_eV": 0.87, "onset_above_band_gap_eV": 0.16, "onset_of_direct_absorption_at_10_per_μm_eV": 1.76, "direct_absorption_at_589_nm_per_μm": 23, "efficiency_of_an_ideal_solar_cell_0.5_μm_thick_by_direct_absorption_percent": 21.0}, "ground_state": {"method": "r²SCAN", "program": "dft", "energy_above_hull_meV_per_atom": 11, "magnetic_order": "none"}, "notes_on_the_results": {"notes": ["Every transition is moved up by 0.35 eV, which makes the least direct gap 0.76 eV, as in HSE06. The band gap in HSE06 is 0.71 eV, and without phonons nothing is absorbed between the two.", "The transition across r²SCAN's least direct gap, at a point near k = (0.28, 0, 0), is forbidden or nearly so: its Kane energy 2|p|²/m is under 0.01 eV. The first transition at that point whose mean Kane energy is 1 eV or more lies 1.65 eV higher.", "Some polarisation reaches 1 per μm at 0.81 eV, and at 1.20 eV all of them do, a spread of 0.39 eV. By axis, it is first reached at 1.09 eV along a, 0.81 eV along b and 1.20 eV along c.", "Up to 8 eV, the mean ε₂, smoothed by 0.1 eV, has peaks of 12 at 3.0 eV and 11 at 3.9 eV.", "Light of 589 nm lies above the direct gap, so the index there is the real part of a complex one, which we haven't tested and which can change fast with the wavelength. The mean index rises by 0.1172 from 656 to 486 nm, for an Abbe number of 22.4, which doesn't count, since the crystal absorbs at or near those wavelengths.", "Sunlight (AM1.5G) offers 60.0 mA/cm² above the band gap of 0.71 eV, of which a film 500 nm thick on a mirror, with no reflection at its front, absorbs 52.7. With only the radiative loss of a perfect absorber with that gap, a film's efficiency would be 21.0%.", "The remaining notes are on the crystal's structure and ground state.", "In r²SCAN, a gap as narrow as this crystal's is often half the real one, or less."]}, "run_times": {"this_property": ["HSE06 single point with band energies (24 atoms, 32 k-points, bands at 4 k-points): 37 s on 32 vCPUs (AMD EPYC).", "r²SCAN single point with independent-particle optics (24 atoms, 72 k-points, 297 bands, k·p interpolation between the k-points): 83 s on 16 vCPUs (AMD EPYC).", "r²SCAN single point with independent-particle optics (24 atoms, 72 k-points, 1 k-point for the optics, 110 empty bands): 27 s on 16 vCPUs (AMD EPYC).", "Together these used 49 vCPU-minutes."]}}